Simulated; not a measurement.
{"formula": "PtIn8O8", "space_group": "Fm-3m", "property": "electronic permittivity and Born charges", "method": {"name": "HSE06 perturbation theory, with the ions held, on the structure from r²SCAN", "program": "dft", "known_error": "In our tests of HSE06 on 19 crystals without moments, the electronic permittivity was typically 2% from the measured one, and at worst 35% too low."}, "notes": ["The indices and the reflectance, at normal incidence, hold well below the gap and above the vibrations, and the polarisability is by Clausius and Mossotti's relation.", "Tensors have x along a and y in the plane of a and b, and a Born tensor is that of the atom at its site's listed position, with a row for each direction of the field. An element's sites are numbered in the structure's order.", "The structure's stability wasn't tested in HSE06.", "The values leave out spin–orbit coupling.", "The remaining notes are on the crystal's structure and ground state.", "The gap of an oxide of Zn, Cd, In or tetravalent Sn in r²SCAN is often half the real one."], "caution": "Some of these results are doubtful; see the notes after them.", "values": {"electronic_permittivity": 6.31, "refractive_index": 2.51, "principal_refractive_indices": [2.511, 2.511, 2.511], "birefringence": 0.0, "reflectance_below_the_gap": 0.185, "electronic_polarisability_Å3_per_formula_unit": 41.1, "electronic_permittivity_tensor": [[6.31, 0, 0], [0, 6.31, 0], [0, 0, 6.31]], "born_charges_e": [{"site": "Pt", "mean": -2.45}, {"site": "In1", "mean": 3.18}, {"site": "In2", "mean": 3.04, "tensor": [[3.56, 0, 0], [0, 2.78, 0], [0, 0, 2.78]]}, {"site": "O", "mean": -2.77, "tensor": [[-2.77, 0.26, 0.26], [0.26, -2.77, 0.26], [0.26, 0.26, -2.77]]}]}, "structure": {"cell": {"a": 10.257}, "sites": [["Pt", "4a", 0, 0, 0], ["In", "8c", 0.25, 0.25, 0.25], ["In", "24e", 0.2559, 0, 0], ["O", "32f", 0.3662, 0.3662, 0.3662]], "relaxed_in": "r²SCAN", "starting_structure": "a guess, made by putting other elements into another crystal's structure, and relaxing or resizing it with learned potentials"}, "ground_state": {"method": "r²SCAN", "program": "dft", "energy_above_hull_meV_per_atom": 0, "magnetic_order": "none"}, "notes_on_the_results": {"notes": ["The DFT code puts the error of ε∞ from its k-points at 0.1, or 1.6% of its mean, which is within the 5% that we allow.", "Where the gap without exact exchange is narrow or closed, as it is here, HSE06's electronic permittivity can be far off."]}, "run_times": {"this_property": ["HSE06 single point (17 atoms, 3×3×3 k-mesh): 14 s on 16 vCPUs (AMD EPYC).", "HSE06 DFPT permittivity and Born charges with their ground state (17 atoms, 3×3×3 k-mesh, 6×6×6 k-mesh for the field's response in a reduced basis, 2×2×2 k-mesh for the exact exchange in that response): 10 min on 16 vCPUs (AMD EPYC).", "Together these used 2.8 vCPU-hours."]}}